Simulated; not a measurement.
{"subject": "Diffusion of one Pd adatom on Pd(111)", "series": ["Adatoms on Pd(111), in which the adatom changes", "Pd adatoms on metals' close-packed faces, in which the substrate's metal changes", "Metals' own adatoms on metals' close-packed faces, in which the metal changes"], "substrate": "The cell has Pd₆₄ and one adatom, in 10.96 × 10.96 Å at 60°, and is 22.1 Å high. It was cut from the fcc crystal (a = 3.875 Å in PBEsol), with close-packed rows along x, and its lowest 32 atoms are held. The clean slab was relaxed in each semilocal method, also from one random shake, which found nothing lower by over 0.02 eV. No other reconstruction was tried, whatever the real face does.", "method": {"PBEsol": "Plane-wave PAW in the DFT code, with a cutoff of 420 eV (the middle of a smooth one), 3 × 3 k-points centred on Γ, Gaussian smearing of 0.15 eV extrapolated to zero, and a dipole correction. Sites and saddles were run without spin, unless a test of each found a lower magnetic state. Each site and saddle is converged to 0.03 eV/Å on DFT's own forces, and each saddle's DFT curvature along its path is negative or nearly zero, unless a doubt says otherwise. Forces had an SCF tolerance of 1e-6 eV an atom, which is looser than the default. Each energy had the default, and the program's search for lower electronic states. In a magnetic slab that search keeps the order of the slab's moments.", "r²SCAN+rVV10": "Converged in the same way at its own lattice constant (+0.4%), with a cutoff of 450 eV. Its points began at PBEsol's, and it had no search of its own for other sites or paths.", "RPBE": "Converged in the same way at its own lattice constant (+2.7%), with a cutoff of 420 eV. Its points began at PBEsol's, and it had no search of its own for other sites or paths.", "search": "The learned potential PET-MAD-S v1.6.0 and then PET-OMAD-S v1.0.0, corrected to this case's 9 PBEsol points, proposed the structures. From 6 unlike places it found 2 sites and traced 2 paths between sites, and 4 exchanges with one surface atom, of which DFT followed the lowest if it came within about 0.6 eV of the hops. Every energy here is DFT's, but which sites a saddle joins, and the stability of each point in other directions, rest on that corrected potential.", "left_out": "The energies have no zero-point or thermal part, and no spin–orbit coupling. The cell is neutral, and the surface has no defects but those named."}, "known_errors": ["Against 87 measured barriers on flat faces, mostly of metals, r²SCAN+rVV10's median error is 26% (0.08 eV), more often too high than too low, which misses our mark of 20%. Between cases that share an adatom or a substrate and differ by over 0.1 eV, it has the right order in 169 of 186 pairs, with a mean error of 47% of the mean difference. The measurements have errors too, and those of different laboratories sometimes differ severalfold. On the 67 that all three have, the median errors are 25% in r²SCAN+rVV10, 26% in PBEsol and 19% in RPBE.", "Against 26 measured adsorption energies of metal atoms, nearly all on metals, r²SCAN+rVV10's median error is 26% (0.53 eV; always guessing the measured median gives 15%), and it binds too strongly in 21. That misses our mark of 10%.", "A harder search from other starts, begun on another potential, was made for 24 random cases of this sort. It changed none of 31 barriers by over 0.03 eV, and 2 more had a value in only one of the searches. Rearranged structures are only met by chance, and it met one over 0.1 eV below the usual search's lowest in 1 of those cases. In one its lowest site was 1.6 eV (20%) higher.", "In 15 random cases on flat metals, two more layers with a finer k-mesh and more vacuum changed barriers by a mean of 0.01 eV (2% of their mean size) and at most 0.03 eV, and adsorption energies by a mean of 0.04 eV (1% or less of their mean size) and at most 0.14 eV. In 1 case the larger cell gave no barrier. In one more the two cells' lowest sites were unlike structures, 2.8 eV apart.", "In 11 random cases on flat metals, a wider cell changed barriers by a mean of 0.01 eV (3% of their mean size) and at most 0.07 eV, and adsorption energies by a mean of 0.04 eV (1% of their mean size) and at most 0.11 eV. In one more the two cells' lowest sites were unlike structures, 1.1 eV apart."], "meanings": "An adsorption energy is from the clean slab and the free atom, and is negative where the atom binds. A barrier for hopping is the highest saddle on the lowest route that was found from the adatom's lowest site to a copy of it, less that site's energy. A structure counts as rearranged, and not as a site, if an atom of the slab has left its place, or if the adatom lies over 2 Å below where it would touch the slab from above (by covalent radii).", "doubts": ["Some of these results are doubtful; see the notes after them."], "energies_eV": {"barrier for hopping, in the easiest direction": {"PBEsol": 0.139, "r²SCAN+rVV10": 0.127, "RPBE": 0.105}, "adsorption energy": {"PBEsol": -3.278, "r²SCAN+rVV10": -3.33, "RPBE": -2.254}}, "agreement_between_methods": ["The barrier for hopping spans 0.034 eV among these 3 methods, or 27% of their mean size.", "The adsorption energy spans 1.076 eV among these 3 methods, or 36% of their mean size.", "They agree on the sign of each energy that more than one of them gives."], "rates_per_second": {"about": "At 25, 100, 250 and 400 °C, for crossing one copy of that saddle from the site that its barrier counts from, by transition-state theory with no tunnelling or recrossing. Every method takes PBEsol's prefactors, which treat the adatom alone, on a held slab, as a quantum harmonic oscillator. The prefactors haven't been checked against measurements, and an error of 0.1 eV in a barrier changes a rate 49-fold at 25 °C and 5.6-fold at 400 °C.", "hopping, in the easiest direction": {"prefactor": "2.0e12, 2.0e12, 2.0e12, 2.0e12 (from vibrations of 2.5, 2.6 and 4.9 THz at the site, and 3.3 and 4.9 THz across the saddle)", "note": "The barrier is under 3 kT from 250 °C in r²SCAN+rVV10 and RPBE, and from 400 °C in PBEsol. The motion is then no longer by separate hops, and the rate is only a scale.", "PBEsol": "9.0e9, 2.7e10, 9.2e10, 1.8e11", "r²SCAN+rVV10": "1.4e10, 3.9e10, 1.2e11, 2.2e11", "RPBE": "3.4e10, 7.7e10, 2.0e11, 3.3e11", "fastest_over_slowest": "3.8, 2.9, 2.1, 1.8"}}, "routes_in_PBEsol": {"barrier for hopping, in the easiest direction": "Routes of this height span the whole plane. On the corrected potential one of them has 2 moves, of 1.6 and 1.6 Å, and advances by (2.7, 0.0) Å."}, "sites_and_saddles_in_PBEsol": {"lowest site": {"place": "an fcc hollow (above no atom of the second layer)", "nearest_neighbours_A": "3 Pd at 2.55", "height_over_the_clean_slab's_outermost_atom_A": 1.92, "most_displaced_atom_of_the_slab": "Pd, by 0.08 Å", "adatom's_Bader_charge_e": 0.05, "adatom's_Hirshfeld_moment_muB": 0.0, "change_in_the_work_function_eV": -0.36, "atoms_around_the_adatom_A": "Pd 0.00 0.00 0.00; Pd 0.00 1.65 -1.94; Pd -1.43 -0.83 -1.94; Pd 1.44 -0.83 -1.93; Pd -2.73 1.57 -1.90; Pd 2.74 1.58 -1.90; Pd 0.00 -3.16 -1.90"}, "saddle of the hop": {"energy_over_the_lowest_site_eV": 0.139, "place": "a bridge", "nearest_neighbours_A": "2 Pd at 2.49, 1 Pd at 2.87", "height_over_the_clean_slab's_outermost_atom_A": 1.92, "most_displaced_atom_of_the_slab": "Pd, by 0.15 Å", "adatom's_Bader_charge_e": 0.04, "adatom's_Hirshfeld_moment_muB": 0.0, "change_in_the_work_function_eV": -0.34, "adatom's_rough_share_of_the_motion_along_the_path": 0.96, "atoms_around_the_adatom_A": "Pd 0.00 0.00 0.00; Pd 0.82 1.25 -2.00; Pd -0.68 -1.34 -2.00; Pd -1.92 1.11 -1.82; Pd 2.08 -1.20 -1.85; Pd -0.61 3.54 -1.91; Pd -3.37 -1.24 -1.91; Pd 3.52 1.15 -1.91; Pd 0.77 -3.62 -1.91"}, "other site 1": {"energy_over_the_lowest_site_eV": 0.086, "place": "an hcp hollow (above an atom of the second layer)", "nearest_neighbours_A": "3 Pd at 2.56", "height_over_the_clean_slab's_outermost_atom_A": 1.96, "most_displaced_atom_of_the_slab": "Pd, by 0.05 Å", "adatom's_Bader_charge_e": 0.05, "adatom's_Hirshfeld_moment_muB": 0.0, "change_in_the_work_function_eV": -0.37, "atoms_around_the_adatom_A": "Pd 0.00 0.00 0.00; Pd 1.41 0.82 -1.97; Pd 0.00 -1.63 -1.97; Pd -1.41 0.82 -1.97; Pd 0.00 3.16 -1.94; Pd 2.74 -1.58 -1.94; Pd -2.74 -1.58 -1.94; Pd 0.00 0.00 -4.19"}}, "clean_surface": {"work_function_eV": {"PBEsol": 5.4, "r²SCAN+rVV10": 5.29, "RPBE": 5.04}, "top_layer's_d_band_centre_from_the_Fermi_level_eV": {"PBEsol": {"Pd": -1.79}}, "largest_Hirshfeld_moment_of_an_atom_muB": {"PBEsol": 0.0, "r²SCAN+rVV10": 0.5, "RPBE": 0.41}}, "free_atom": {"moment_muB": {"PBEsol": 0.0, "r²SCAN+rVV10": 0.0, "RPBE": 0.0}}, "notes_on_the_results": {"doubts": ["The clean slab is magnetic in r²SCAN+rVV10 (up to 0.50 μB on an atom) and RPBE (up to 0.41 μB on an atom), but not in PBEsol. That magnetism may be an error of the functional, which its values then carry."]}, "run_times": ["r²SCAN+rVV10 relaxation of a bulk metal in the DFT code (1 atoms): 9 s on 8 vCPUs (AMD EPYC).", "r²SCAN+rVV10 relaxation of a clean slab (64 atoms): 696 s on 16 vCPUs (AMD EPYC).", "PBEsol relaxation of a bulk metal in the DFT code (1 atoms): 7 s on 8 vCPUs (AMD EPYC).", "PBEsol relaxation of a clean slab, 2 runs (64 atoms): 76 to 222 s each on 16 vCPUs (AMD EPYC).", "search for sites and paths on the learned potential PET-MAD-S v1.6.0 (65 atoms): 197 s on 8 vCPUs (AMD EPYC).", "PBEsol single points that steer the search in the DFT code, 3 runs (65 atoms): 60 to 114 s each on 16 vCPUs (AMD EPYC).", "search for sites and paths on the learned potential PET-OMAD-S v1.0.0, corrected to the DFT points so far, 5 runs (65 atoms): 28 to 167 s each on 8 vCPUs (AMD EPYC, Intel Xeon).", "PBEsol points that settle a minimum, and its search for lower states, in the DFT code, 2 runs (65 atoms): 257 to 302 s each on 16 vCPUs (AMD EPYC).", "PBEsol points that settle a saddle, and its search for lower states, in the DFT code (65 atoms): 228 s on 16 vCPUs (AMD EPYC).", "PBEsol single point of a clean slab, with the search for lower states, in the DFT code (64 atoms): 229 s on 16 vCPUs (AMD EPYC).", "PBEsol states of a free atom in the DFT code (1 atoms): 14 s on 8 vCPUs (AMD EPYC).", "PBEsol single points for the adatom's vibrations in the DFT code, 2 runs (65 atoms): 108 to 147 s each on 16 vCPUs (AMD EPYC).", "r²SCAN+rVV10 single point of a clean slab, with the search for lower states, in the DFT code (64 atoms): 250 s on 16 vCPUs (AMD EPYC).", "r²SCAN+rVV10 states of a free atom in the DFT code (1 atoms): 108 s on 8 vCPUs (AMD EPYC).", "r²SCAN+rVV10 points that settle a minimum, and its search for lower states, in the DFT code, 2 runs (65 atoms): 244 to 411 s each on 16 vCPUs (AMD EPYC).", "r²SCAN+rVV10 points that settle a saddle, and its search for lower states, in the DFT code (65 atoms): 318 s on 16 vCPUs (AMD EPYC).", "RPBE relaxation of a bulk metal in the DFT code (1 atoms): 12 s on 8 vCPUs (AMD EPYC).", "RPBE relaxation of a clean slab, 2 runs (64 atoms): 30 to 203 s each on 16 vCPUs (AMD EPYC).", "RPBE single point of a clean slab, with the search for lower states, in the DFT code (64 atoms): 193 s on 16 vCPUs (AMD EPYC).", "RPBE states of a free atom in the DFT code (1 atoms): 18 s on 8 vCPUs (AMD EPYC).", "RPBE points that settle a minimum, and its search for lower states, in the DFT code, 2 runs (65 atoms): 243 to 258 s each on 16 vCPUs (AMD EPYC).", "RPBE points that settle a saddle, and its search for lower states, in the DFT code (65 atoms): 239 s on 16 vCPUs (AMD EPYC)."]}